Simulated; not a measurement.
{"formula": "Dy2Au2Sn", "space_group": "P4_2/mnm", "property": "Bader charges", "method": {"name": "r²SCAN, with Bader's analysis of the density", "program": "our DFT code", "known_error": "In our tests on ten compounds of lanthanides with 4f in the core, our DFT code's charge on the lanthanide was 0.03 to 0.08 e higher than VASP's, and no other element's differed by more."}, "notes": ["A Bader charge is not an oxidation state: in a salt it's usually smaller, and in an alloy it also counts how the atoms share the space.", "Our own script averages the atoms' charges, and gives any maximum of the density on a bond between two like atoms of a non-metal or metalloid to those atoms.", "Electrons between the atoms, as in an electride, count as an atom's unless the density has a maximum there.", "The values leave out spin–orbit coupling.", "The remaining notes are on the crystal's structure and ground state.", "Dy is calculated as trivalent, with its 4f electrons held in the core, so their moment and levels are left out. Its PAW file is pslibrary's, regenerated with an added f projector that was set by agreement with VASP.", "The ground state's values with spin–orbit coupling are our DFT code's without it, plus the changes that VASP finds in r²SCAN, since our DFT code can't add it with our PAW files that hold 4f electrons in the core."], "caution": "The crystal's structure or ground state is in some doubt; see the notes after the results.", "structure": {"cell": {"a": 7.846, "c": 7.503}, "sites": [["Dy", "4f", 0.1608, 0.1608, 0], ["Dy", "4g", 0.3196, 0.6804, 0], ["Au", "8j", 0.3725, 0.3725, 0.2289], ["Sn", "4d", 0, 0.5, 0.25]], "relaxed_in": "r²SCAN", "starting_structure": "a calculated one from the Materials Project"}, "values": {"mean_charges_e": {"Dy": 1.66, "Au": -1.43, "Sn": -0.45}, "mean_basin_volumes_Å3": {"Dy": 16.6, "Au": 26.6, "Sn": 29.2}}, "ground_state": {"method": "r²SCAN", "program": "our DFT code", "energy_above_hull_meV_per_atom": 40, "magnetic_order_without_4f_moments": "none"}, "notes_on_the_results": {"notes": ["The remaining notes are on the crystal's structure and ground state.", "Learned potentials relaxed some other structures of this formula and put them higher, and DFT didn't calculate them, so one may still be lower."]}, "run_times": {"this_property": ["Our DFT code, r²SCAN single point with Bader charges (20 atoms, 200 k-points): 24 s on 16 vCPUs (AMD EPYC)."]}}